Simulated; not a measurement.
{"what": "The least recoil energy that knocks CH off a surface, as in sputtering and in the ion step of plasma atomic layer etching", "surface": "diamond(111), with one H on each top C atom", "kick": "It's given to the group CH, led by its C, along the outward normal. All its atoms get the same velocity, whereas a real collision usually hits one. Of a recoil of the C alone, only 92% would be the motion of the group as a whole, so its threshold could be quite different.", "series": "Other records change the material, its ending, the modifier, its coverage, the kicked atoms or the angle.", "method": "Born–Oppenheimer molecular dynamics in plane-wave PAW DFT, with r²SCAN in VASP, a cutoff of 400 eV and no dipole correction. It has a shifted 2×2 mesh, Gaussian smearing of 0.08 eV, whose free energy it follows, and the PAW files C and H.", "search": "The kicked atoms are given one common velocity, and the rest start still, at 0 K. Velocity Verlet moves them on VASP's forces, with no thermostat and a time step that keeps each move under about 0.1 Å. As bonds stretch, the electrons are solved again from spin-polarised starts, and a lower state is taken. A trial near the threshold then goes back to about where that state became the lower. The energy that it still gains is added to the outward motion of the kicked atoms and their ligands. A trial ends once the leading atom has turned back, or has come clear, with whatever it carries, by 2.5 Å more than the covalent radii's sum and at least 4 Å, or by 0.8 Å less once it's over the whole slab and pulled by under 0.2 eV/Å. One that does neither in 1.6 ps or 700 steps, or that nears the slab's next image, counts as not leaving. One that is clear counts as leaving if it has energy to spare. That is its kinetic energy along the normal, less the binding that remains and the numerical drift of the total energy, of which a hot molecule, or one with atoms that weren't kicked, is charged only its rise's share. The binding comes from the slab and the fragment calculated apart, each neutral and as it stands. Kicks are tried until one that takes it off and one that doesn't lie within 6%. That assumes that a stronger kick never does less, which can fail where the atom runs into others or can take them with it. Where that seemed likely, a weaker kick was tried too.", "limits": "This is one site and one direction, and counts only the first flight. What leaves is taken to be neutral, and the electrons stay in their lowest state that was found. Their total spin is free to change, which a real flight may be too quick for, and would then cost more. There are no vibrations, which would spread the threshold, and no spin–orbit coupling, which would lower it for a heavy open-shell atom. It isn't the ion energy at which sputtering begins, since an ion passes on only part of its energy, and that has to be turned outwards.", "check_against_measurements": "Three thresholds in r²SCAN were checked against electron-beam damage. A threshold's largest part is the energy to free an atom, which was checked by 24 elements' cohesive energies, without zero-point or spin–orbit terms. In r²SCAN those are a mean of 0.36 eV (6%) off, and the differences between elements 0.51 eV (25%), of which 94% have the right sign. The three thresholds meet the marks that were set beforehand, but those differences miss theirs, of 20%, so a comparison between elemental solids is rough. Graphite's own cohesive energy is 7.58 eV, 2.0% over its sublimation enthalpy at 298 K (CODATA, 1989). Its bonds to other elements weren't checked.", "slab": "C₉₆H₃₂, over 88 Å². The slab was cut from the bulk crystal, with 3 bilayers and an H-capped back. The lowest bilayer and its H are held. Its lattice is r²SCAN+rVV10's, from our DFT code. Its free atoms were relaxed in r²SCAN in VASP, to a largest force of 0.03 eV/Å.", "threshold_in_r²SCAN": {"eV": 15.3, "between_eV": [14.92, 15.74], "found": "where the spare energy vanishes, by interpolation", "the_C_leaves_just_above_it_as": "CH", "ratio_to_the_frozen_removal_energy": 1.3}, "the_kicked_atoms": {"about": "In r²SCAN, before the kick. Bonds are judged by distance, up to 1.25 times the covalent radii's sum, but none is counted between a compound's cations, and only one for an H on a non-metal. Bader's charges scatter by about 0.1 e between like atoms, and divide a bond between the host's own atoms unreliably.", "kicked_mass_Da": 13.0, "depth_of_the_C_under_the_highest_atom_Å": 1.1, "bonds_to_the_rest_Å": {"C–C": [1.53, 1.53, 1.53]}, "bonds_within_the_group_Å": {"C–H": [1.1]}, "Bader_charges_e": {"the_kicked_C": -0.01, "the_whole_group": -0.02, "mean_of_the_atoms_that_hold_it": {"C": 0.02}}, "the_slab's_gap_on_these_k_points_eV": 3.46}, "frozen_removal_energy": {"about": "The energy to take the kicked atoms far away with every atom frozen, theirs and the slab's, as single points on the r²SCAN structure. The slab and the free atoms are each neutral, and each the lowest that a few starting spins led to. The other methods start from r²SCAN's electronic states, and only rVV10 has long-range dispersion. Nothing relaxes, so it's more than a desorption energy.", "eV": {"r²SCAN": 11.8, "r²SCAN+rVV10": 11.97, "PBEsol": 12.44, "RPBE": 11.07, "HSE06": 12.31}, "the_methods": "agree that it costs energy", "spread_eV": 1.37, "spread_%_of_r²SCAN's": 11.6, "moments_in_r²SCAN_μB": {"free CH": 1, "the slab that is left": 1.0}}, "trials_in_r²SCAN": [{"kick_eV": 14.92, "outcome": "CH comes clear, but would fall back", "after_fs": 117, "steps_calculated": 95, "highest_rise_of_the_group's_centre_Å": 3.36, "kinetic_energy_along_the_normal_eV": 0.34, "binding_that_remains_eV": 0.78, "spare_eV": -0.46, "gained_by_changes_of_spin_state_eV": 0.06, "drift_of_the_total_energy_%_of_the_kick": 0.2}, {"kick_eV": 15.74, "outcome": "CH leaves", "after_fs": 55, "steps_calculated": 46, "highest_rise_of_the_group's_centre_Å": 3.25, "kinetic_energy_along_the_normal_eV": 1.28, "binding_that_remains_eV": 0.93, "spare_eV": 0.44, "gained_by_changes_of_spin_state_eV": 0.09, "drift_of_the_total_energy_%_of_the_kick": -0.7}, {"kick_eV": 16.82, "outcome": "CH leaves", "after_fs": 46, "steps_calculated": 44, "highest_rise_of_the_group's_centre_Å": 3.63, "kinetic_energy_along_the_normal_eV": 2.76, "binding_that_remains_eV": 0.83, "spare_eV": 1.96, "gained_by_changes_of_spin_state_eV": 0.14, "drift_of_the_total_energy_%_of_the_kick": -0.3}], "the_slowest_flight_that_left": {"about": "In r²SCAN, after the kick of 15.74 eV. The rise, the kinetic energy and the pull are along the normal, for the centre of mass of the kicked atoms with any ligands that hung on them, less any that have broken away. Their moment is that within the PAW spheres, which hold only part of it.", "columns": ["fs", "rise_Å", "kinetic_energy_eV", "the_cell's_potential_energy_eV", "pull_back_eV_per_Å", "moment_μB"], "rows": [[3.66, 0.53, 12.01, 3.66, 11.84, 0.0], [8.2, 1.04, 5.7, 9.29, 11.65, 0.0], [15.63, 1.55, 1.7, 13.04, 4.87, 1.04], [26.13, 2.01, 1.16, 13.06, -0.18, 1.07], [38.13, 2.52, 1.34, 12.48, -0.22, 0.69], [50.13, 3.06, 1.32, 11.85, 0.15, 0.68]], "hardest_pull_eV_per_Å": 12.69, "at_a_rise_of_Å": 0.71, "as_CH_comes_clear": {"angle_from_the_normal_deg": 3, "kinetic_energy_of_its_sideways_motion_eV": 0.0, "kinetic_energy_of_its_rotation_and_vibration_eV": 0.04, "kinetic_energy_of_the_slab_eV": 2.39, "largest_move_of_an_atom_of_the_slab_Å": 0.15}}, "tests_of_the_method": {"The frozen removal energy in r²SCAN on a Γ-centred 3×3 mesh": {"eV": 11.8, "difference_eV": 0.0, "difference_%": 0.0}}, "structure": {"about": "In Å, with atoms counted from 0.", "cell": [[10.062, 0.0, 0.0], [-5.031, 8.714, 0.0], [0.0, 0.0, 20.8]], "symbols": ["C", "C", "C", "C", "C", "C", "C", "C", "C", "C", "C", "C", "C", "C", "C", "C", "C", "C", "C", "C", "C", "C", "C", "C", "C", "C", "C", "C", "C", "C", "C", "C", "C", "C", "C", "C", "C", "C", "C", "C", "C", "C", "C", "C", "C", "C", "C", "C", "C", "C", "C", "C", "C", "C", "C", "C", "C", "C", "C", "C", "C", "C", "C", "C", "C", "C", "C", "C", "C", "C", "C", "C", "C", "C", "C", "C", "C", "C", "C", "C", "C", "C", "C", "C", "C", "C", "C", "C", "C", "C", "C", "C", "C", "C", "C", "C", "H", "H", "H", "H", "H", "H", "H", "H", "H", "H", "H", "H", "H", "H", "H", "H", "H", "H", "H", "H", "H", "H", "H", "H", "H", "H", "H", "H", "H", "H", "H", "H"], "positions": [[0.0, 7.261, 3.101], [3.773, 0.726, 3.101], [2.515, 2.904, 3.101], [1.258, 5.083, 3.101], [2.515, 7.261, 3.101], [6.288, 0.726, 3.101], [5.031, 2.904, 3.101], [3.773, 5.083, 3.101], [5.031, 7.261, 3.101], [8.804, 0.726, 3.101], [7.546, 2.904, 3.101], [6.288, 5.083, 3.101], [-2.515, 7.261, 3.101], [1.258, 0.726, 3.101], [0.0, 2.904, 3.101], [-1.258, 5.083, 3.101], [-1.258, 6.535, 3.614], [2.515, 0.0, 3.614], [1.258, 2.178, 3.614], [0.0, 4.357, 3.614], [1.258, 6.535, 3.614], [5.031, 0.0, 3.614], [3.773, 2.178, 3.614], [2.515, 4.357, 3.614], [3.773, 6.535, 3.614], [7.546, 0.0, 3.614], [6.288, 2.178, 3.614], [5.031, 4.357, 3.614], [-3.773, 6.535, 3.614], [0.0, 0.0, 3.614], [-1.258, 2.178, 3.614], [-2.515, 4.357, 3.614], [1.258, 6.535, 5.155], [5.031, 0.0, 5.155], [3.773, 2.178, 5.155], [2.515, 4.357, 5.155], [3.773, 6.535, 5.155], [7.546, 0.0, 5.155], [6.288, 2.178, 5.155], [5.031, 4.357, 5.155], [-3.773, 6.535, 5.155], [0.0, 0.0, 5.155], [-1.258, 2.178, 5.155], [-2.516, 4.357, 5.155], [-1.258, 6.535, 5.155], [2.515, 0.0, 5.155], [1.258, 2.178, 5.155], [0.0, 4.357, 5.155], [0.0, 5.809, 5.668], [-1.258, 7.988, 5.668], [2.515, 1.452, 5.668], [1.258, 3.631, 5.668], [2.515, 5.809, 5.668], [1.258, 7.988, 5.668], [5.031, 1.452, 5.667], [3.773, 3.631, 5.667], [5.031, 5.809, 5.668], [3.773, 7.988, 5.668], [7.546, 1.452, 5.668], [6.288, 3.631, 5.667], [-2.516, 5.809, 5.668], [-3.773, 7.988, 5.668], [0.0, 1.452, 5.668], [-1.258, 3.631, 5.667], [2.515, 5.809, 7.215], [1.258, 7.988, 7.215], [5.031, 1.452, 7.215], [3.773, 3.631, 7.215], [5.031, 5.809, 7.215], [3.773, 7.988, 7.215], [7.546, 1.452, 7.215], [6.288, 3.631, 7.215], [-2.516, 5.809, 7.215], [-3.773, 7.988, 7.215], [0.0, 1.452, 7.215], [-1.258, 3.631, 7.215], [0.0, 5.809, 7.215], [-1.258, 7.988, 7.215], [2.515, 1.452, 7.215], [1.257, 3.631, 7.215], [1.258, 5.083, 7.702], [0.0, 7.261, 7.702], [3.773, 0.726, 7.702], [2.515, 2.905, 7.702], [3.773, 5.083, 7.702], [2.515, 7.262, 7.702], [6.288, 0.726, 7.702], [5.03, 2.905, 7.702], [6.288, 5.083, 7.702], [5.031, 7.261, 7.702], [8.804, 0.726, 7.702], [7.546, 2.905, 7.702], [-1.258, 5.083, 7.702], [-2.516, 7.261, 7.702], [1.258, 0.726, 7.702], [0.0, 2.905, 7.702], [0.0, 7.261, 2.0], [3.773, 0.726, 2.0], [2.515, 2.904, 2.0], [1.258, 5.083, 2.0], [2.515, 7.261, 2.0], [6.288, 0.726, 2.0], [5.031, 2.904, 2.0], [3.773, 5.083, 2.0], [5.031, 7.261, 2.0], [8.804, 0.726, 2.0], [7.546, 2.904, 2.0], [6.288, 5.083, 2.0], [-2.515, 7.261, 2.0], [1.258, 0.726, 2.0], [0.0, 2.904, 2.0], [-1.258, 5.083, 2.0], [1.258, 5.083, 8.806], [0.001, 7.261, 8.806], [3.774, 0.726, 8.806], [2.515, 2.905, 8.806], [3.773, 5.083, 8.806], [2.515, 7.261, 8.806], [6.288, 0.726, 8.806], [5.031, 2.905, 8.806], [6.288, 5.083, 8.806], [5.031, 7.261, 8.806], [8.803, 0.726, 8.807], [7.545, 2.905, 8.806], [-1.258, 5.083, 8.806], [-2.516, 7.261, 8.806], [1.258, 0.726, 8.807], [0.0, 2.905, 8.806]], "held_atoms": [0, 1, 2, 3, 4, 5, 6, 7, 8, 9, 10, 11, 12, 13, 14, 15, 16, 17, 18, 19, 20, 21, 22, 23, 24, 25, 26, 27, 28, 29, 30, 31, 96, 97, 98, 99, 100, 101, 102, 103, 104, 105, 106, 107, 108, 109, 110, 111], "kicked_atoms": [80, 112], "direction_of_the_kick": [0, 0, 1], "moves_of_over_0.2_Å_by_the_end_of_the_trial_at_15.74_eV": {"C 80": [0.03, -0.02, 3.28], "H 112": [0.72, -0.41, 2.99]}}, "run_times": ["r²SCAN relaxation in VASP (128 atoms): 238 s on 32 vCPUs (AMD EPYC).", "single point in VASP (r²SCAN), 7 runs (126 to 128 atoms): 79 to 1,174 s each on 32 vCPUs (AMD EPYC, Intel Xeon).", "single points of a free atom or molecule in VASP, in several spin states (r²SCAN), 4 runs (2 atoms): 31 to 49 s each on 16 vCPUs (AMD EPYC, Intel Xeon).", "a leg of a r²SCAN trajectory in VASP, 7 runs (128 atoms): 1,125 to 4,849 s each on 32 vCPUs (AMD EPYC, Intel Xeon).", "single points in VASP (r²SCAN, r²SCAN+rVV10, PBEsol, RPBE), 2 runs (126 to 128 atoms): 158 to 301 s each on 32 vCPUs (AMD EPYC).", "single points of a free atom or molecule in VASP, in several spin states (r²SCAN, r²SCAN+rVV10, PBEsol, RPBE) (2 atoms): 78 s on 16 vCPUs (AMD EPYC).", "r²SCAN single point in VASP, with Bader's charges by critic2 (128 atoms): 90 s on 32 vCPUs (Intel Xeon).", "single points in VASP (r²SCAN, HSE06), 2 runs (126 to 128 atoms): 843 to 2,480 s each on 32 vCPUs (AMD EPYC, Intel Xeon).", "single points of a free atom or molecule in VASP, in several spin states (r²SCAN, HSE06) (2 atoms): 90 s on 16 vCPUs (AMD EPYC)."]}